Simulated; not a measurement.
{"formula": "WFe2Pt9", "space_group": "P4/mmm", "property": "magnetic ground state among collinear orders", "method": {"name": "r²SCAN", "program": "dft", "known_error": "On metals of V to Ni other than oxides and halides in our tests, it told rightly whether a magnet has a net moment or is an antiferromagnet in 82 of 96, made strong magnets' net moments 14% too large on average, and gave moments to 13 of 22 that have no magnetic order. Its competing phases and elements may have used any of our builds. Put on one zero, their energies agreed within 0.13 meV per atom in nine of ten, but about one magnetic run in fifty ended in another state."}, "notes": ["The moments are spins alone, and a site's is that within a sphere whose radius is about 0.4 of its atom's shortest bond.", "The values with spin–orbit coupling rest on a further run, with no atom moved and the spins started along c. All the others leave it out.", "r²SCAN puts the magnetic metals Cr, Fe and Co too low in energy beside many of their compounds, so one that has been made can seem unstable, most of all where that element is among its competing phases.", "Plain r²SCAN's moments in the antiferromagnetic metals that we tested were about right where the measured ones are large, but 1 to 2 μB too high where those are about 2 μB or less. Plain r²SCAN also gives moments, small or large, to many metals that have no magnetic order."], "caution": "Some of these results are doubtful; see the notes after them.", "values": {"magnetic_order": "antiferromagnetic", "kind_of_order_is_decided_in_this_method": true, "net_moment_μB_per_formula_unit": 0.0, "site_moments_μB": {"W": [0.06, -0.06], "Fe": [3.56, -3.56]}, "with_spin_orbit": {"sizes_of_spin_moments_μB": {"Fe": 3.55}}, "without_it_on_the_same_k_points": {"sizes_of_spin_moments_μB": {"Fe": 3.56}}, "list_of_orders": [{"order": "the ground state's order (spins opposed in all of the Fe–Fe pairs at 3.74 Å, half at 3.91 Å and none at 7.96 Å)", "energy_meV_per_magnetic_atom": -64}, {"order": "spins opposed in none of the Fe–Fe pairs at 3.74 Å, half at 3.91 Å and none at 7.96 Å", "energy_meV_per_magnetic_atom": -62}, {"order": "spins opposed in all of the Fe–Fe pairs at 3.74 Å, half at 3.91 Å and all at 7.96 Å", "energy_meV_per_magnetic_atom": -58}, {"order": "spins opposed in none of the Fe–Fe pairs at 3.74 Å, half at 3.91 Å and all at 7.96 Å", "energy_meV_per_magnetic_atom": -54}, {"order": "parallel spins", "energy_meV_per_magnetic_atom": 0}]}, "structure": {"cell": {"a": 3.908, "c": 11.707}, "sites": [["W", "1a", 0, 0, 0], ["Fe", "2g", 0, 0, 0.3415], ["Pt", "1c", 0.5, 0.5, 0], ["Pt", "2e", 0, 0.5, 0.5], ["Pt", "2h", 0.5, 0.5, 0.333], ["Pt", "4i", 0, 0.5, 0.1648]], "relaxed_in": "r²SCAN", "starting_structure": "a calculated one from the Alexandria database"}, "ground_state": {"method": "r²SCAN", "program": "dft", "energy_above_hull_meV_per_atom": 25}, "notes_on_the_results": {"notes": ["By their coarse meshes of k-points, the list's energies can be several meV off.", "Spins are opposed in all of the Fe–Fe pairs at 3.71 Å and in half at 3.91 Å. The spins form (101) layers 1.2 to 2.5 Å apart, two up and two down.", "This is the lowest state found from 14 collinear starts. The list's distances and energies, per Fe, are from rougher runs with fewer k-points, on the structure relaxed from parallel spins. With the two compared states relaxed and with the full k-points, this state lies 67 meV per Fe below parallel spins. The list leaves out further states, from −27 up."]}}